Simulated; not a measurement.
{"formula": "MgZnSi2As4", "space_group": "I-4", "property": "vacancy", "of": {"defect": "As vacancy", "charge": 0}, "method": {"name": "r²SCAN supercell, relaxed in a fixed cell", "program": "dft", "known_error": "In 25 pure metals the vacancy's energy was 0.3 eV from the measured one on average and up to 1.1 eV off, and five vacancies other than O's in compounds with a gap were 0.2 to 1.1 eV too low; no alloy or metallic compound was checked, and of magnetic compounds only two oxides, whose O vacancies were 0.3 and 0.9 eV too high."}, "notes": ["It is in a supercell of 64 atoms that repeats every 11.5 Å.", "In the compound the chemical potential of As is at most its element's, and wherever it is lower, the vacancy costs less by as much.", "Only the neutral defect was calculated, though in a crystal with a gap a charged one may cost less.", "The remaining notes are on the crystal's structure and ground state.", "The gap in r²SCAN is typically 20 to 30% too narrow, by our tests."], "values": {"formation_energy_with_its_atom_put_in_its_element_eV": 2.78, "the_same_with_no_atom_moved_eV": 3.43, "element_as": "black As (space group Cmce, not its usual form)", "change_of_net_moment_muB": 1.0}, "structure": {"cell": {"a": 5.742, "c": 10.893}, "sites": [["Mg", "2a", 0, 0, 0], ["Zn", "2c", 0, 0.5, 0.25], ["Si", "2b", 0, 0, 0.5], ["Si", "2d", 0, 0.5, 0.75], ["As", "8g", 0.2253, 0.2425, 0.6282]], "relaxed_in": "r²SCAN", "starting_structure": "a calculated one from the Open Quantum Materials Database"}, "ground_state": {"method": "r²SCAN", "program": "dft", "energy_above_hull_meV_per_atom": 14, "magnetic_order": "none"}, "notes_on_the_results": {"notes": ["Relaxing moves the nearest atoms: 2 Si by 0.16 Å inwards on average; 1 Zn by 0.48 Å outwards; 1 Mg by 0.79 Å inwards. The distances that shorten by 0.4 Å or more, to under 3.6 Å, are 1 Mg–Si from 4.06 to 3.11 Å and 1 Mg–Si from 3.96 to 3.12 Å.", "The crystal's gap in r²SCAN is 1.49 eV, and the vacancy leaves 1.0 empty states in it, about 0.7 eV above the valence band. Its filled levels lie up to about 0.2 eV above the valence band, so any electrons that it frees lie there or lower.", "A learned potential (PET-OMat) gave DFT its first guess, and found no other low minimum by pushing the atoms around this vacancy. From the undistorted crystal, DFT reached the same energy."]}, "run_times": {"this_property": ["The learned potential PET-OMat, relaxations of a supercell with a vacancy (63 atoms, 1 defect position): 27 s on 16 vCPUs (AMD EPYC).", "r²SCAN relaxation in a fixed cell, 5 runs (9 k-points): from 52 s (64 atoms, 4 steps) to 97 s (63 atoms, spin-polarised, 5 steps) on 16 vCPUs (AMD EPYC), summing to 6.2 min.", "r²SCAN single point, 6 runs (63 atoms, spin-polarised): from 54 s (9 k-points) to 94 s (16 k-points) on 16 vCPUs (AMD EPYC), summing to 6.5 min.", "r²SCAN single point, 2 runs (8 atoms): 15 s (72 k-points) and 17 s (128 k-points) on 4 vCPUs (Intel Xeon).", "Together these used 3.6 vCPU-hours.", "Its runs, timed or not, include those on the perfect crystal, but not any shared ones behind its element's energy."]}}